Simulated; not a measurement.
{"title": "On bare monoclinic ZrO₂(-111), BCl₃ converts the oxide: one Zr atom leaves with Cl ligands, and the rest of the reagent stays", "sort": "conversion", "process": "A model of a step in thermal atomic layer etching. Materials and reagents are varied systematically, so this pair needn't be a known or workable etch.", "surface": "bare monoclinic ZrO₂(-111). The reacting atom is one of the top Zr atoms, chosen for its low coordination. It starts with 6 O as neighbours.", "notation": "Each energy is that of its equation's right side less the left, so it's negative where energy is released. What isn't in square brackets is a gas.", "series": [{"series": "On oxides, BCl₃ converts the oxide: a metal atom leaves with Cl ligands, and the rest of the reagent stays", "what_changes": "the surface", "here": "bare monoclinic ZrO₂(-111)"}, {"series": "On bare monoclinic ZrO₂(-111), a reagent converts the oxide: one Zr atom leaves with Cl ligands, and the rest of the reagent stays", "what_changes": "the reagent", "here": "BCl₃"}, {"series": "On bare monoclinic ZrO₂(-111), MCl₃ converts the oxide: one Zr atom leaves with Cl ligands, and the rest of the reagent stays", "what_changes": "the central atom M", "here": "B"}], "method": {"slab": "The slab was cut from the bulk crystal, with 3 trilayers, of which the lowest is held. Its back is bare and relaxed. For this record DFT relaxed all but the 36 held atoms of the slab's 108 (Zr₃₆O₇₂), in a periodic cell of 11.97 by 12.18 Å at 114° (1.33 nm²) that is 27.5 Å high.", "dft": "Plane-wave PAW DFT in our DFT code, with a cutoff of 570 eV (around which the plane waves fade out), the Γ point alone, Gaussian smearing of 0.02 eV and a dipole correction. Each gas is one molecule in a box, at the same cutoff. Structures were converged on r²SCAN+rVV10's own forces, to 0.03 eV/Å unless a doubt says otherwise, by our optimiser, in which a learned potential only chooses the next point. Each energy is then a single point with a search for lower electronic states, magnetic ones included. The values in HSE06-D3(BJ), rev-vdW-DF2, RPBE and ωB97M-V are such single points on r²SCAN+rVV10's structures, and not those methods' own minima or saddles. RPBE has no dispersion term, so can put a state that dispersion binds, as it does a large adsorbed molecule, far too high.", "search": "Each changed surface was searched with the potential PET-MAD-S 1.6, learned from r²SCAN without spin, with D3(BJ) added, in 576 relaxations from random starts, short hot dynamics, ligands placed anew and hops of anions. Only forms in which every ligand is whole and bonded to some metal atom or the new centre, and no other metal atom has moved by over 1.6 Å, were counted. Those counts include a deeper search, from new starts and with more moves of anions, for the surface with 2 B in place of its Zr atom, and 2 Cl adsorbed. Molecules' shapes and spins were searched with the learned potential OrbMol-v2. DFT relaxed the lowest one or few of each, and its own lowest is given. A lower form may exist."}, "known_errors": ["This sort of step hasn't been checked against measurements on surfaces.", "A search with twice the effort and another seed led DFT to a form of one of the changed surfaces over 0.1 eV lower in 11 of 46 repeated cases (by up to 1.33 eV). Those repeats were made without any deeper search. On halides, slabs with 1.5 to 2.1 times the atoms changed 12 cases' energies by 0.076 eV on average (2.1% of their mean size), and by at most 0.22. VASP, on the same structures and where it found the same total moments, changed 26 cases' energies by 0.035 eV on average (1.3% of their mean size), and by at most 0.18. A finer k-mesh changed 24 cases' energies by 0.007 eV on average (0.2% of their mean size), and by at most 0.08.", "With two or more ligands on the atom, one search alone can miss a far lower form. ", "Molecules and crystals passed our check of the changes between like cases, against measured or tabulated enthalpies, which include the vibrations that these energies lack. r²SCAN+rVV10's mean errors, with their shares of the enthalpies' mean size, were 0.17 eV (5%) for 19 sublimations of halides, 0.10 eV (9%) for 13 gaseous dimers and adducts, 0.31 eV (33%) for 9 gas reactions that each exchange two to four F for Cl (half of it from InF₃ alone) and 0.33 eV (35%) for 4 reactions that form gaseous acetylacetonates. In the first two groups its values mostly lie above the enthalpies. On r²SCAN+rVV10's structures the four shares were 4, 8, 50 and 52% in HSE06-D3(BJ); 11, 10, 39 and 46% in rev-vdW-DF2; 43, 42, 41 and 53% in RPBE; 4, 5, 35 and 24% in ωB97M-V.", "Energies are electronic ones, extrapolated to no smearing, with no zero-point, thermal or entropy terms and no spin–orbit coupling. They hold for this slab and coverage, and the slab's size wasn't varied for this case.", "These are differences between minima. No barrier was calculated, nor any decomposition of the ligands, and each gas is the one written molecule, though some would condense or form larger ones.", "A conversion counts from the free reagent and the bare surface, so it includes the binding of all that stays. The merely adsorbed reagent may lie far lower, so a negative value doesn't show that the oxide is etched."], "values": [{"quantity": "energy of the conversion", "definition": "[the starting surface] + 2 BCl₃ → [the surface with 2 B in place of its Zr atom, and 2 Cl adsorbed] + ZrCl₄", "eV": {"r²SCAN+rVV10": -4.92, "HSE06-D3(BJ)": -4.89, "rev-vdW-DF2": -4.42, "RPBE": -3.36, "ωB97M-V": -5.01}, "agreement": "The 4 methods with dispersion agree on the sign, and span 0.59 eV, or 12% of r²SCAN+rVV10's value. RPBE, without dispersion, has the same sign as r²SCAN+rVV10."}], "notes": ["In the converted surface, 1 of the surface's own O has changed site. That state's energy includes this, on which the methods can differ much."], "states": {"about": "All of these are r²SCAN+rVV10's, unless a key names another method. An atom's number is its place in the cell, and a bonded neighbour is any atom within about 1.3 times the sum of the covalent radii. A slab's gap and edges are those of the whole thin slab at its k-points, surface states and underside included, so they aren't the material's own. Where a molecule has no bound empty level, its LUMO is a state of its box. The dipole is the whole cell's, and is positive where its positive end is on top. Numbers differ from state to state. Positions are those of the reacting atom, its ligands and their bonded neighbours, or of the atoms around a vacancy, with the vacuum along +z.", "each": [{"state": "the starting surface", "formula": "Zr₃₆O₇₂", "bonded_neighbours_Å": {"Zr99": "O106 1.98, O75 2.00, O96 2.13, O78 2.26, O105 2.27, O102 2.28"}, "bonds_that_tie_it_to_the_surface_Å": {"Zr99": [1.98, 2.0, 2.13, 2.26, 2.27, 2.28]}, "bader_charges_e": {"Zr99": 2.65}, "gap_eV": {"r²SCAN+rVV10": 4.17, "HSE06-D3(BJ)": 5.26}, "band_edges_from_the_vacuum_eV": {"r²SCAN+rVV10": {"highest_filled": -6.88, "lowest_empty": -2.71}, "HSE06-D3(BJ)": {"highest_filled": -7.57, "lowest_empty": -2.31}}, "dipole_e_Å": 0.0, "positions_Å": "O75 -0.26 2.79 12.31; O78 -3.07 3.64 12.66; O96 0.11 5.24 13.88; Zr99 -1.19 3.55 13.91; O102 -2.42 1.66 14.27; O105 -2.34 5.45 14.36; O106 0.34 2.67 14.81"}, {"state": "BCl₃", "formula": "BCl₃", "bonded_neighbours_Å": {"B1": "Cl4 1.74, Cl3 1.74, Cl2 1.74"}, "bader_charges_e": {"B1": 2.12, "Cl4": -0.71}}, {"state": "the surface with 2 B in place of its Zr atom, and 2 Cl adsorbed", "formula": "Zr₃₅B₂O₇₂Cl₂", "other_starts_relaxed_by_dft_lie_higher_by_eV": [0.23, 0.23, 0.34, 0.39], "bonded_neighbours_Å": {"B108": "O105 1.45, O101 1.46, O75 1.49, O78 1.53", "B109": "O105 1.33, O96 1.39, O104 1.39, Zr93 2.60"}, "bonds_that_tie_it_to_the_surface_Å": {"B108": [1.45, 1.46, 1.49, 1.53], "B109": [1.33, 1.39, 1.39]}, "ligands'_bonds_to_metal_atoms_Å": ["Cl: Cl110–Zr84 2.97, Cl110–Zr89 2.51", "Cl: Cl111–Zr83 3.16, Cl111–Zr88 2.56, Cl111–Zr98 3.01"], "bader_charges_e": {"B108": 2.44, "B109": 2.43, "Cl110": -0.69, "Cl111": -0.7, "sum over the ligands": -1.39}, "gap_eV": {"r²SCAN+rVV10": 4.07, "HSE06-D3(BJ)": 5.09}, "band_edges_from_the_vacuum_eV": {"r²SCAN+rVV10": {"highest_filled": -7.37, "lowest_empty": -3.29}, "HSE06-D3(BJ)": {"highest_filled": -8.0, "lowest_empty": -2.91}}, "dipole_e_Å": -0.39, "positions_Å": "O75 -0.44 2.39 12.38; O78 -2.72 3.46 12.65; Zr83 2.18 9.31 13.39; Zr84 -4.19 5.54 13.47; Zr88 2.15 5.87 13.46; Zr89 -4.24 2.12 13.47; Zr93 -1.03 7.33 13.54; O96 0.18 5.66 14.34; Zr98 -6.82 7.30 13.94; O101 -2.17 1.58 13.92; O104 -2.10 5.65 14.32; O105 -0.88 3.54 14.35; B108 -1.54 2.75 13.32; B109 -0.96 4.87 14.39; Cl110 -4.02 3.46 15.58; Cl111 2.66 7.13 15.63"}, {"state": "ZrCl₄", "formula": "ZrCl₄", "bonded_neighbours_Å": {"Zr1": "Cl5 2.32, Cl2 2.32, Cl4 2.32, Cl3 2.32"}, "bader_charges_e": {"Zr1": 2.35, "Cl2": -0.59, "Cl3": -0.59, "Cl4": -0.59, "Cl5": -0.59}, "homo_lumo_gap_eV": {"r²SCAN+rVV10": 5.3, "HSE06-D3(BJ)": 6.2}, "positions_Å": "Zr1 7.98 7.99 7.93; Cl2 9.73 6.72 7.08; Cl3 6.27 6.58 8.64; Cl4 8.74 9.26 9.72; Cl5 7.17 9.41 6.27"}]}, "run_times": ["r²SCAN+rVV10 relaxation in our DFT code, with the learned potential PET-MAD choosing the steps, 6 runs (108 to 111 atoms): 32 to 62 s each on 16 vCPUs (AMD EPYC).", "r²SCAN+rVV10 single point in our DFT code, with a search for lower electronic states, 6 runs (108 to 111 atoms): 66 to 96 s each on 16 vCPUs (AMD EPYC).", "search for low forms with the learned potential PET-MAD and D3(BJ), 3 runs (111 atoms): 2,020 to 2,833 s each on 16 vCPUs (AMD EPYC, Intel Xeon).", "search for low forms with the learned potential PET-MAD and D3(BJ), 2 runs (108 to 111 atoms): 1,792 to 2,085 s each on 32 vCPUs (AMD EPYC, Intel Xeon).", "rev-vdW-DF2 single point in our DFT code, with a search for lower electronic states, 2 runs (108 to 111 atoms): 32 to 51 s each on 16 vCPUs (AMD EPYC).", "RPBE single point in our DFT code, with a search for lower electronic states, 2 runs (108 to 111 atoms): 24 to 34 s each on 16 vCPUs (AMD EPYC).", "HSE06-D3(BJ) single point in our DFT code, with a search for lower electronic states, 2 runs (108 to 111 atoms): 20 to 21 s each on one H200.", "ωB97M-V single point in our DFT code, with a search for lower electronic states, 2 runs (108 to 111 atoms): 36 to 54 s each on one H200.", "search for a molecule's low forms with the learned potential OrbMol-v2, 2 runs (4 to 5 atoms): 10 to 11 s each on 8 vCPUs (AMD EPYC, Intel Xeon).", "r²SCAN+rVV10 relaxation of a molecule in our DFT code, with the learned potential OrbMol-v2 choosing the steps, 2 runs (4 to 5 atoms): 14 to 17 s each on 16 vCPUs (AMD EPYC).", "r²SCAN+rVV10 single point of a molecule in our DFT code, with a search for lower electronic states, 2 runs (4 to 5 atoms): 34 to 36 s each on 8 vCPUs (AMD EPYC).", "rev-vdW-DF2 single point of a molecule in our DFT code, with a search for lower electronic states, 2 runs (4 to 5 atoms): 20 s each on 8 vCPUs (AMD EPYC).", "RPBE single point of a molecule in our DFT code, with a search for lower electronic states, 2 runs (4 to 5 atoms): 10 to 15 s each on 8 vCPUs (AMD EPYC).", "HSE06-D3(BJ) single point of a molecule in our DFT code, with a search for lower electronic states (4 atoms): 23 s on 8 vCPUs (AMD EPYC).", "ωB97M-V single point of a molecule in our DFT code, with a search for lower electronic states (4 atoms): 93 s on 8 vCPUs (AMD EPYC).", "HSE06-D3(BJ) single point of a molecule in our DFT code, with a search for lower electronic states (5 atoms): 12 s on one H200.", "ωB97M-V single point of a molecule in our DFT code, with a search for lower electronic states (5 atoms): 21 s on one H100."]}